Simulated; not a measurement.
{"formula": "La2CoGe", "space_group": "P2_1/m", "property": "Bader charges", "method": {"name": "r²SCAN, with Bader's analysis of the density", "program": "our DFT code", "known_error": "In our tests on over 100 crystals, our DFT code's and VASP's mean charges of an element differed by 0.01 e in the median, and by about 0.3 e at most, in perchlorates, where our DFT code's match a calculation with all the electrons."}, "notes": ["Sites are numbered by element in the order of the structure's list, and are given only where an element's atoms differ by 0.05 e or more.", "A Bader charge is not an oxidation state: in a salt it's usually smaller, and in an alloy it also counts how the atoms share the space.", "Our own script averages the atoms' charges, and gives any maximum of the density on a bond between two like atoms of a non-metal or metalloid to those atoms.", "Electrons between the atoms, as in an electride, count as an atom's unless the density has a maximum there.", "The remaining notes are on the crystal's structure and ground state.", "r²SCAN puts the magnetic metals Cr, Fe and Co too low in energy beside many of their compounds, so one that has been made can seem unstable, most of all where that element is among its competing phases.", "r²SCAN can give a metal moments that are too large, or that the real one lacks, and can choose the wrong order."], "caution": "The crystal's structure or ground state is in some doubt; see the notes after the results.", "structure": {"cell": {"a": 6.152, "b": 4.292, "c": 8.437, "beta": 111.31}, "sites": [["La", "2e", 0.1935, 0.25, 0.4178], ["La", "2e", 0.7108, 0.25, 0.9402], ["Co", "2e", 0.1586, 0.25, 0.7798], ["Ge", "2e", 0.6413, 0.25, 0.2928]], "relaxed_in": "r²SCAN", "starting_structure": "a guess, made by putting other elements into a known structure and scaling its cell"}, "values": {"mean_charges_e": {"La": 1.23, "Co": -0.96, "Ge": -1.5}, "charges_of_unlike_sites_e": {"La1": 1.26, "La2": 1.2}, "mean_basin_volumes_Å3": {"La": 25.5, "Co": 23.6, "Ge": 29.1}}, "ground_state": {"method": "r²SCAN", "program": "our DFT code", "energy_above_hull_meV_per_atom": 170, "magnetic_order": "antiferromagnetic", "kind_of_order_is_decided_in_this_method": false}, "notes_on_the_results": {"notes": ["The remaining notes are on the crystal's structure and ground state.", "Started from a learned potential's guess instead, DFT relaxes the crystal into another form, with space group P2_1/m and 25.95 Å³ per atom, which is 9 meV per atom lower, and which the energy above the hull doesn't count.", "A non-collinear magnetic order, of which none was calculated, is likely to be lower."]}, "run_times": {"this_property": ["Our DFT code, r²SCAN single point with Bader charges (8 atoms, 420 k-points, spin-polarised): 1.7 min on 16 vCPUs (AMD EPYC)."]}}